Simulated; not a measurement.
{"formula": "KPt(PO4)2", "space_group": "P-3", "property": "orbital make-up of the electronic states", "method": {"name": "r²SCAN, with Löwdin's projections of the states", "program": "our DFT code", "known_error": "In our tests on 61 crystals, our DFT code and VASP agreed within 0.05 eV on a centre and 1 point on a share nine times in ten, but another choice of orbitals often changes a share by 10 to 60% of itself, and typically moves a centre by 0.1 eV, or by 0.3 for an early metal's d and 0.7 for a metal's p."}, "notes": ["Our DFT code projects the states on free atoms' orbitals, made orthogonal by Löwdin's method, and our own script averages over energy, so counts and shares are approximate.", "A shell's centre is the mean energy of the middle 80% of its filled states, over all its element's atoms, and its marks are the means around their 10% and 90% points. Its count includes its share of the bonds, so a formally empty shell has one too.", "What a shell has below the lowest energy that is counted, as in the 2s bands of N, O and F, is left out, so its count can be short.", "Energies are from the Fermi level, and states are counted down to −12 eV, or −17 for K 3p. A shell may have gaps between its marks, so its centre is a mean and needn't be a level. Weight in a distant band can pull a mark far out, and the centre too.", "Densities of states are of both spins, and are converged to about 5%, except beside narrow peaks and in dips. Those at the Fermi level are averaged over about 0.1 eV, so beside a steep edge they take in its tail.", "The empty d shell of K isn't projected on, though those of Ca, Sr and Ba are. So the other atoms' figures take in part of that weight, and can read up to about a fifth higher than they would beside one of those three.", "The rest of the states lies in shells that aren't named, such as most elements' outer s, or in no orbital, as between the atoms. Most metals' empty p shells aren't projected on, so their neighbours' counts and shares take in part of that weight.", "These states are calculated without spin–orbit coupling, which would split Pt 5d.", "The remaining notes are on the crystal's structure and ground state.", "Without a U, r²SCAN can turn an insulating oxide or halide with moments into a metal.", "r²SCAN can give a metal moments that are too large, or that the real one lacks, and can choose the wrong order."], "caution": "The crystal's structure or ground state is in some doubt; see the notes after the results.", "values": {"filled_shells": {"K 3p": {"electrons_per_atom": 6.0, "centre_eV": -10.87, "lower_mark_eV": -11.0, "upper_mark_eV": -10.8}, "Pt 5d": {"electrons_per_atom": 7.4, "centre_eV": -4.22, "lower_mark_eV": -8.3, "upper_mark_eV": -0.5}, "P 3p": {"electrons_per_atom": 1.1, "centre_eV": -5.17, "lower_mark_eV": -8.1, "upper_mark_eV": -2.0}, "O 2p": {"electrons_per_atom": 4.9, "centre_eV": -3.15, "lower_mark_eV": -7.4, "upper_mark_eV": -0.6}}, "states_at_the_fermi_level_per_eV_per_atom": null, "mean_states_per_eV_per_atom_in_ranges_from_the_fermi_level": {"−1.5 to 0 eV": 0.66, "−0.3 to 0 eV": 0.7, "0 to 0.3 eV": 0.1, "0 to 1.5 eV": 0.056}, "shares_at_the_fermi_level_percent": {"O 2p": 75, "Pt 5d": 22, "the rest": 2}, "states_at_the_fermi_level_per_eV_per_atom_of_its_element": null}, "structure": {"cell": {"a": 4.737, "c": 8.434}, "sites": [["K", "1a", 0, 0, 0], ["Pt", "1b", 0, 0, 0.5], ["P", "2d", "1/3", "2/3", 0.2972], ["O", "2d", "1/3", "2/3", 0.1204], ["O", "6g", 0.0343, 0.3482, 0.3607]], "relaxed_in": "r²SCAN", "starting_structure": "a calculated one from the Alexandria database"}, "ground_state": {"method": "r²SCAN", "program": "our DFT code", "energy_above_hull_meV_per_atom": 53, "magnetic_order": "ferromagnetic", "kind_of_order_is_decided_in_this_method": false}, "notes_on_the_results": {"notes": ["No value is given for the states at the Fermi level, since the states vary too steeply with energy there for an average to describe them.", "Within 1.5 eV of the Fermi level the density of states, per eV and atom and averaged over about 0.1 eV, is highest (0.82) at −0.85 eV. It stays above half of that from −1.38 to +0.03 eV. Within 1.5 eV of the Fermi level it is lowest (0.000) at the upper end of that range.", "The remaining notes are on the crystal's structure and ground state.", "The magnetic order is undecided, since the lowest states are too close to rank with confidence.", "The Pt ions lie on a symmetry axis and, by a rough count from the net moment, may have their d level partly filled. Uniform strains that split it led to no clearly lower state, but no run started from a Jahn–Teller distortion that alternates from ion to ion. So r²SCAN could have missed a gap that needs such a distortion, or an order of the orbitals or charges.", "The ground state's Fermi level lies about 0.3 eV below a gap of about 2.5 eV, with 1 hole between them for every 12 atoms.", "Spin–orbit coupling takes the ground state's largest spin moment from 0.23 to 0.15 μB."]}, "run_times": {"this_property": ["Our DFT code, r²SCAN single point with density of states (12 atoms, 405 k-points, 2,048-point k-mesh for the density of states, spin-polarised): 62 s on 16 vCPUs (Intel Xeon)."]}}